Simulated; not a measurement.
{"formula": "BaNiIn2", "space_group": "Cmcm", "property": "Bader charges", "method": {"name": "r²SCAN, with Bader's analysis of the density", "program": "our DFT code", "known_error": "In our tests on over 100 crystals, our DFT code's and VASP's mean charges of an element differed by 0.01 e in the median, and by about 0.3 e at most, in perchlorates, where our DFT code's match a calculation with all the electrons."}, "notes": ["A Bader charge is not an oxidation state: in a salt it's usually smaller, and in an alloy it also counts how the atoms share the space.", "Our own script averages the atoms' charges, and gives any maximum of the density on a bond between two like atoms of a non-metal or metalloid to those atoms.", "Electrons between the atoms, as in an electride, count as an atom's unless the density has a maximum there."], "structure": {"cell": {"a": 4.423, "b": 12.078, "c": 7.761}, "sites": [["Ba", "4c", 0, 0.0417, 0.25], ["Ni", "4c", 0, 0.7741, 0.25], ["In", "8f", 0, 0.3252, 0.0579]], "relaxed_in": "r²SCAN", "starting_structure": "a calculated one from the Alexandria database"}, "values": {"mean_charges_e": {"Ba": 1.19, "Ni": -0.64, "In": -0.27}, "mean_basin_volumes_Å3": {"Ba": 28.7, "Ni": 19.0, "In": 28.0}}, "ground_state": {"method": "r²SCAN", "program": "our DFT code", "energy_above_hull_meV_per_atom": 93, "magnetic_order": "none"}, "run_times": {"this_property": ["Our DFT code, r²SCAN single point with Bader charges (8 atoms, 480 k-points): 45 s on 4 vCPUs (Intel Xeon)."]}}